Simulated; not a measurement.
{"formula": "GaS", "space_group": "P-6m2", "property": "spin–orbit splittings at the band edges", "method": {"name": "r²SCAN with spin–orbit coupling", "program": "dft", "known_error": "In our tests on 11 semiconductors with no atom heavier than tellurium, r²SCAN's split-off energies were typically 5% under the measured ones (in Carrier and Wei, arXiv:cond-mat/0403409), while its gaps are usually too narrow, and its spin splittings have had only one test against measurement (Sakano et al., arXiv:1205.3005)."}, "notes": ["The bands, and so the gap, were made self-consistent with spin–orbit coupling, with no atom moved.", "Coordinates of k are in the reciprocal axes of the conventional cell.", "The remaining notes are on the crystal's structure and ground state.", "The gap in r²SCAN+rVV10 is typically 20 to 30% too narrow, by our tests."], "values": {"r²SCAN_gap_without_the_coupling_eV": 1.95, "r²SCAN_gap_with_the_coupling_eV": 1.94, "valence_top_at": "Γ", "conduction_bottom_at": "near k = (0.5, 0, 0.29)", "valence_spin_splitting_meV": 0, "valence_spin_splitting_coefficient_α_eV_Å": "under 0.05", "conduction_spin_splitting_meV": 0}, "measured": ["Measured on GaS (P63/mmc): band gap 2.5 eV.", "Measured on GaS (phase not stated): band gap 2.5 eV (indirect, bulk).", "Measured on GaS (β): band gap 2.5 eV (indirect)."], "structure": {"cell": {"a": 3.58, "c": 15.522}, "sites": [["Ga", "2g", 0, 0, 0.0785], ["Ga", "2h", "1/3", "2/3", 0.4215], ["S", "2g", 0, 0, 0.3525], ["S", "2i", "2/3", "1/3", 0.1475]], "relaxed_in": "r²SCAN+rVV10", "starting_structure": "a calculated one from the Alexandria database"}, "ground_state": {"method": "r²SCAN+rVV10", "program": "dft", "energy_above_hull_meV_per_atom": 0, "magnetic_order": "none"}, "notes_on_the_results": {"notes": ["Without the coupling, neither edge is a threefold level that lies clear of the other bands, so no split-off energy is given.", "Spins at the valence edge: the band's two branches lie within 1 meV of each other. Near Γ they have no splitting that is linear in k, or one with a coefficient under 0.05 eV Å.", "Spins at the conduction edge: the band's two branches lie within 1 meV of each other. The edge lies 0.084 Å⁻¹ from L, where time reversal makes them meet, and 43 meV lower than the band there. That is more than the splitting, so the edge has been moved by something else, and no linear coefficient describes it."]}, "run_times": {"this_property": ["r²SCAN single point, 2 runs (8 atoms): 7 s (98 k-points) and 10 s (363 k-points) on 4 vCPUs (AMD EPYC).", "r²SCAN single point with band energies, 2 runs (8 atoms, 98 k-points): 8 s (bands at 12 k-points) and 11 s (bands at 53 k-points) on 4 vCPUs (AMD EPYC).", "r²SCAN+SOC single point with band energies (8 atoms, 98 k-points, with a search for the band edges over many further k-points): 15 s on 16 vCPUs (AMD EPYC).", "Together these used 6.4 vCPU-minutes."]}}